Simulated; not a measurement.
{"formula": "LiAlSi2O6", "space_group": "C2/c", "property": "relaxed structure and ground state", "method": {"name": "MS2", "program": "VASP 6.6.1", "in_general": "The crystal is relaxed with density functional theory in VASP, a plane-wave PAW code, using MS2, a meta-GGA functional, with spin. DFT starts from a learned potential's guess (PET-MAD or PET-OMat) where that lies near the starting structure, and from the starting structure too where the guess goes far. A few collinear magnetic orders are tried wherever a moment survives, and the relaxation keeps the starting symmetry unless such an order lowers it. All this is at 0 K, for perfectly ordered crystals, without zero-point energy, spin–orbit coupling, a Hubbard U or long-range dispersion forces. VASP gives the energies, forces and stresses, and our own optimiser moves the atoms and the cell, with the stress corrected for the finite cutoff. In our tests, runs on one structure settled in states up to 0.17 eV per atom apart, and volumes were up to 8% too small."}, "values": {"volume_Å3_per_atom": 9.7, "density_g_per_cm3": 3.19, "formation_energy_eV_per_atom": -2.852, "band_gap_eV": 6.11, "least_direct_gap_eV": 6.22, "magnetic_order": "none"}, "structure": {"cell": {"a": 9.493, "b": 8.364, "c": 5.213, "beta": 110.42}, "sites": [["Li", "4e", 0, 0.2287, 0.25], ["Al", "4e", 0, 0.5932, 0.25], ["Si", "8f", 0.2068, 0.0938, 0.7432], ["O", "8f", 0.1086, 0.4166, 0.1413], ["O", "8f", 0.1357, 0.2682, 0.6999], ["O", "8f", 0.1435, 0.0161, 0.4371]], "relaxed_in": "MS2", "starting_structure": "a measured one from the Crystallography Open Database", "before_relaxation": {"space_group": "C2/c", "cell": {"a": 9.462, "b": 8.392, "c": 5.221, "beta": 110.18}, "sites": [["Li", "4e", 0, 0.2253, 0.25], ["Al", "4e", 0, 0.5933, 0.25], ["Si", "8f", 0.2059, 0.0935, 0.7441], ["O", "8f", 0.1097, 0.4177, 0.1406], ["O", "8f", 0.1353, 0.2671, 0.6995], ["O", "8f", 0.1434, 0.0133, 0.4417]]}}, "measured": ["Measured at 293 K: a = 9.462 Å, b = 8.392 Å, c = 5.221 Å and β = 110.18° (Acta Crystallographica B, 1999; COD 2003129). The relaxed volume is 0.3% smaller. In the measured cell, the relaxed fractional coordinates put every atom within 0.04 Å of its measured place."], "notes_on_the_results": {"notes": ["Relaxed LiAlSi₂O₆: space group C2/c, 20 atoms in the primitive cell, 9.70 Å³ per atom, 3.19 g/cm³", "Neighbours: Li has 6 O (2 at 2.06, 2 at 2.25 and 2 at 2.27 Å). Al has 6 O (2 at 1.82, 2 at 1.94 and 2 at 1.99 Å) [AlO₆ octahedron, angles 79 to 101°]. Si has 4 O (1 at 1.59, 2 at 1.63 and 1 at 1.64 Å) [SiO₄ tetrahedron, angles 103 to 116°]. O1 has 1 Si at 1.64 Å, 2 Al at 1.94 and 1.99 Å and 1 Li at 2.06 Å. O2 has 1 Si at 1.59 Å, 1 Al at 1.82 Å (Si–O–Al 148°) and 1 Li at 2.27 Å. O3 has 2 Si at 1.63 Å (138° apart) and 1 Li at 2.25 Å. The shortest Li–Si distance is 2.87 Å, Li–Al 3.00 Å, Al–Al 3.04 Å, Si–Si 3.04 Å and Al–Si 3.10 Å.", "Formation energy: −2.852 eV per atom, from bcc Li (space group Im-3m), fcc Al (space group Fm-3m), Si (space group Fd-3m) and O₂ molecules.", "Magnetism: no moments survive from a start with parallel spins.", "Band gap (MS2): 6.11 eV, indirect, from the zone-boundary point k = (1, 0, 0) to Γ. The least direct gap is 6.22 eV, at Γ. Here k is in the reciprocal axes of the conventional cell."]}, "run_times": {"this_calculation": ["VASP, MS2 single point (20 atoms, 30 k-points, spin-polarised, light settings): 3.2 min on 4 vCPUs (Intel Xeon).", "VASP, MS2 single point (20 atoms, 120 k-points): 85 s on 16 vCPUs (Intel Xeon).", "The learned potential PET-OMat, finite-difference Hessian to precondition DFT's relaxation (20 atoms): 9 s on 4 vCPUs (AMD EPYC).", "VASP, MS2 relaxation (20 atoms, 30 k-points, 4 steps): 3.6 min on 16 vCPUs (AMD EPYC).", "VASP, MS2 single point with band energies (20 atoms, 48 k-points, bands at 115 k-points): 6.2 min on 16 vCPUs (AMD EPYC).", "Together these used 3.2 vCPU-hours."]}}